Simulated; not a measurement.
{"series": "Ru(0001) | about 7.5 F atoms per nm² | another conductor", "what_changes": "that conductor, and with it the match of the lattices", "about": "These values are gathered from the members' own records, and the series may have further members that aren't given here. A pair of members is compared in the methods that have both. The methods disagree on it if two put it in opposite orders, each by more than any stated margin, and it's otherwise too close to tell if one is within that margin. Signs are counted likewise. A percentage is null where the mean size is within the margin. Agreement between methods doesn't show that they're right.", "quantities": [{"quantity": "the specific resistance at 300 K, in fΩ m²", "methods_and_checks": [{"for": ["Cu(111)", "Mo(110)", "NiAl(110)", "Ru(0001)", "RuAl(110)"], "about": "Landauer transmission at zero bias between perfect leads, by plane-wave DFT, with every method on one structure. The value is 1/G − (1/G₁ + 1/G₂)/2, where G₁ and G₂ are the ballistic conductances of the two leads alone. A join with foreign atoms is in the lowest form that was found with the conductors' faces free to rearrange, and not as a process would leave it. Leads of one conductor are aligned or twinned, so their clean join has no ordinary grain boundary and little or no resistance, whereas two conductors' has its own. Its values can differ twofold between nearly tied forms, or between repeats. This method missed its lab check. On sharp joins of 27 pairs of elemental metals, the main method differed from the resistances measured in cold, mostly sputtered multilayers by a factor of 1.8 on average, with 16 too high, and several off by over threefold. A magnet counted by a quarter of the sum of its two spins' resistances. Without the 4 pairs that mix most in those samples the mean factor was 1.6. Where two pairs' measurements differ by over 75%, it ordered them rightly 83% of the time. Through a layer of h-BN it was many orders of magnitude under the one measurement, whose transferred sheet may not have been in clean contact. We found no usable measurement for a conducting liner, a residue or a compound's join."}, {"for": ["Co(0001)"], "about": "Landauer transmission at zero bias between perfect leads, by plane-wave DFT, with every method on one structure. The value is 1/G − (1/G₁ + 1/G₂)/2, where G₁ and G₂ are the ballistic conductances of the two leads alone. In a magnet each spin's resistance is found alone, and the two are combined in parallel. A join with foreign atoms is in the lowest form that was found with the conductors' faces free to rearrange, and not as a process would leave it. Leads of one conductor are aligned or twinned, so their clean join has no ordinary grain boundary and little or no resistance, whereas two conductors' has its own. Its values can differ twofold between nearly tied forms, or between repeats. This method missed its lab check. On sharp joins of 27 pairs of elemental metals, the main method differed from the resistances measured in cold, mostly sputtered multilayers by a factor of 1.8 on average, with 16 too high, and several off by over threefold. A magnet counted by a quarter of the sum of its two spins' resistances. Without the 4 pairs that mix most in those samples the mean factor was 1.6. Where two pairs' measurements differ by over 75%, it ordered them rightly 83% of the time. Through a layer of h-BN it was many orders of magnitude under the one measurement, whose transferred sheet may not have been in clean contact. We found no usable measurement for a conducting liner, a residue or a compound's join."}], "members": [{"member": "Cu(111)", "note": "It has 6.8 per nm². 13:12 cells of Cu:Ru, with their closest rows 16° apart and strains of up to 1.4%. From the bottom up, the repeat's layers of atoms around the F are 13 Cu / 13 Cu / 9 Cu + 4 F / 12 Cu + 1 F / 12 Ru, with 2.0, 2.0, 2.1 and 2.2 Å between their mean heights. The plane there that the fewest bonds between the leads' atoms cross has 68% as many as in the lower crystal, counting a bond as fading from 2.72 to 3.04 Å. Other forms, in r²SCAN: 2.08 (0.00 J/m² higher) and 2.14 (0.03 J/m² higher).", "r²SCAN": 1.71, "PBEsol": 1.69, "LAK": 1.72}, {"member": "Co(0001)"}, {"member": "Mo(110)", "note": "It has 7.2 per nm². 14:15 cells of Mo:Ru, with their closest rows 11° apart and strains of up to 1.4%. From the bottom up, the repeat's layers of atoms around the F are 14 Mo / 14 Mo / 1 F / 9 Mo + 6 F / 15 Ru / 15 Ru, with 2.2, 1.2, 1.0, 2.3 and 2.1 Å between their mean heights. The plane there that the fewest bonds between the leads' atoms cross has 62% as many as in the lower crystal, counting a bond as fading from 2.77 to 3.1 Å. Other forms, in r²SCAN: 1.1 (0.01 J/m² higher) and 1.14 (0.01 J/m² higher).", "r²SCAN": 1.14, "PBEsol": 1.09, "LAK": 1.19}, {"member": "NiAl(110)", "note": "It has 7.3 per nm². 13:7 cells of Ru:NiAl, with their closest rows 0° apart and strains of up to 1.1%. From the bottom up, the repeat's layers of atoms around the F are 13 Ru / 6 Ni + 5 Al / 5 F (over 0.6 Å) / 5 Al + 4 Ni + 1 F / 7 Al + 7 Ni / 7 Al + 7 Ni, with 2.1, 1.2, 0.9, 2.1 and 2.0 Å between their mean heights. The plane there that the fewest bonds between the leads' atoms cross has 54% as many as in the lower crystal, counting a bond as fading from 2.72 to 3.03 Å. Other forms, in r²SCAN: 2.04 (0.06 J/m² higher) and 1.93 (0.13 J/m² higher).", "r²SCAN": 2.01, "PBEsol": 1.99, "LAK": 2.04}, {"member": "Ru(0001)", "note": "It has 7.0 per nm². From the bottom up, the repeat's layers of atoms around the F are 9 Ru / 9 Ru / 6 Ru + 4 F (over 0.8 Å) / 9 Ru / 9 Ru, with 2.1, 2.2, 2.2 and 2.1 Å between their mean heights. The plane there that the fewest bonds between the leads' atoms cross has 55% as many as in the lower crystal, counting a bond as fading from 2.72 to 3.04 Å. Other forms, in r²SCAN: 0.496 (0.03 J/m² higher) and 0.541 (0.10 J/m² higher).", "r²SCAN": 0.653, "PBEsol": 0.642, "LAK": 0.67}, {"member": "RuAl(110)", "note": "It has 7.2 per nm². 15:8 cells of Ru:RuAl, with their closest rows 0° apart and strains of up to 2.0%. From the bottom up, the repeat's layers of atoms around the F are 15 Ru / 6 F + 6 Ru + 5 Al (over 1.2 Å) / 7 Al + 6 Ru + 1 F / 8 Al + 8 Ru, with 2.4, 2.0 and 2.1 Å between their mean heights. The plane there that the fewest bonds between the leads' atoms cross has 50% as many as in the lower crystal, counting a bond as fading from 2.72 to 3.04 Å. r²SCAN's resistance is with spin, and with moments of up to 0.4 μB at or near the join. Without spin the same structure has 1.97 fΩ m² (within 1%). PBEsol and LDA lost those moments, which may be an artefact of r²SCAN, so the value without spin is the one to compare across methods. In PBEsol and LDA: some or all of the moments that the run started with faded. The largest moment between the leads is 0.4 μB in r²SCAN, 0.0 μB in PBEsol and 0.0 μB in LDA. Other forms, in r²SCAN: 1.95 (0.01 J/m² higher) and 1.87 (0.02 J/m² higher).", "r²SCAN": 1.95, "PBEsol": 1.88, "LDA": 1.87}]}, {"quantity": "the least work of separation that was found, with the foreign atoms free to take either face, in J/m²", "methods_and_checks": ["Plane-wave DFT, at 0 K, with the other methods as single points. A join with foreign atoms is in the lowest form that was found with the conductors' faces free to rearrange, and not as a process would leave it. Leads of one conductor are aligned or twinned, so their clean join has no ordinary grain boundary and little or no resistance, whereas two conductors' has its own. Its values can differ twofold between nearly tied forms, or between repeats. The work of separation is the least that was found for a cut at the join, with the foreign atoms free to take any place on either face, so a fast crack may need more. The leads' atoms only relax after each such move, though that can rebuild a face. None comes from or goes to the bulk on parting, so the faces keep any vacancies of the join. Works of adhesion missed our lab check, on 12 similar pairs, nearly all with Cu. Clean cells at 0 K differed from the measurements, most of which were made hot, by 99% of their size on average (10 too high)."], "members": [{"member": "Cu(111)", "note": "It has 6.8 per nm². 13:12 cells of Cu:Ru, with their closest rows 16° apart and strains of up to 1.4%. From the bottom up, the repeat's layers of atoms around the F are 13 Cu / 13 Cu / 9 Cu + 4 F / 12 Cu + 1 F / 12 Ru, with 2.0, 2.0, 2.1 and 2.2 Å between their mean heights. The plane there that the fewest bonds between the leads' atoms cross has 68% as many as in the lower crystal, counting a bond as fading from 2.72 to 3.04 Å. On parting, 2 Cu of the leads moved by over 1 Å (up to 1.3), and the work includes whatever that rebuilding gains.", "r²SCAN": 1.53, "PBEsol": 1.53, "RPBE": 0.66}, {"member": "Co(0001)"}, {"member": "Mo(110)", "note": "It has 7.2 per nm². 14:15 cells of Mo:Ru, with their closest rows 11° apart and strains of up to 1.4%. From the bottom up, the repeat's layers of atoms around the F are 14 Mo / 14 Mo / 1 F / 9 Mo + 6 F / 15 Ru / 15 Ru, with 2.2, 1.2, 1.0, 2.3 and 2.1 Å between their mean heights. The plane there that the fewest bonds between the leads' atoms cross has 62% as many as in the lower crystal, counting a bond as fading from 2.77 to 3.1 Å. On parting, 3 Mo of the leads moved by over 1 Å (up to 1.7), and the work includes whatever that rebuilding gains.", "r²SCAN": 2.53, "PBEsol": 2.61, "RPBE": 1.8}, {"member": "NiAl(110)", "note": "It has 7.3 per nm². 13:7 cells of Ru:NiAl, with their closest rows 0° apart and strains of up to 1.1%. From the bottom up, the repeat's layers of atoms around the F are 13 Ru / 6 Ni + 5 Al / 5 F (over 0.6 Å) / 5 Al + 4 Ni + 1 F / 7 Al + 7 Ni / 7 Al + 7 Ni, with 2.1, 1.2, 0.9, 2.1 and 2.0 Å between their mean heights. The plane there that the fewest bonds between the leads' atoms cross has 54% as many as in the lower crystal, counting a bond as fading from 2.72 to 3.03 Å. On parting, 2 Al of the leads moved by over 1 Å (up to 2.3), and the work includes whatever that rebuilding gains.", "r²SCAN": 2.21, "PBEsol": 2.21, "RPBE": 1.56}, {"member": "Ru(0001)", "note": "It has 7.0 per nm². From the bottom up, the repeat's layers of atoms around the F are 9 Ru / 9 Ru / 6 Ru + 4 F (over 0.8 Å) / 9 Ru / 9 Ru, with 2.1, 2.2, 2.2 and 2.1 Å between their mean heights. The plane there that the fewest bonds between the leads' atoms cross has 55% as many as in the lower crystal, counting a bond as fading from 2.72 to 3.04 Å.", "r²SCAN": 2.79, "PBEsol": 2.96, "RPBE": 1.89}, {"member": "RuAl(110)", "note": "It has 7.2 per nm². 15:8 cells of Ru:RuAl, with their closest rows 0° apart and strains of up to 2.0%. From the bottom up, the repeat's layers of atoms around the F are 15 Ru / 6 F + 6 Ru + 5 Al (over 1.2 Å) / 7 Al + 6 Ru + 1 F / 8 Al + 8 Ru, with 2.4, 2.0 and 2.1 Å between their mean heights. The plane there that the fewest bonds between the leads' atoms cross has 50% as many as in the lower crystal, counting a bond as fading from 2.72 to 3.04 Å. On parting, 2 Al of the leads moved by over 1 Å (up to 3.0), and the work includes whatever that rebuilding gains.", "r²SCAN": 2.65, "PBEsol": 2.74, "RPBE": 1.97}]}]}